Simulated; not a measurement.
{"formula": "Hf6CuZn5", "space_group": "Immm", "property": "Bader charges", "method": {"name": "r²SCAN, with Bader's analysis of the density", "program": "our DFT code", "known_error": "In our tests on over 100 crystals, our DFT code's and VASP's mean charges of an element differed by 0.01 e in the median, and by about 0.3 e at most, in perchlorates, where our DFT code's match a calculation with all the electrons."}, "notes": ["A Bader charge is not an oxidation state: in a salt it's usually smaller, and in an alloy it also counts how the atoms share the space.", "Our own script averages the atoms' charges, and gives any maximum of the density on a bond between two like atoms of a non-metal or metalloid to those atoms.", "Electrons between the atoms, as in an electride, count as an atom's unless the density has a maximum there.", "The values leave out spin–orbit coupling."], "values": {"mean_charges_e": {"Hf": 1.11, "Cu": -1.17, "Zn": -1.09}, "mean_basin_volumes_Å3": {"Hf": 16.4, "Cu": 17.9, "Zn": 18.7}}, "structure": {"cell": {"a": 4.622, "b": 6.553, "c": 13.865}, "sites": [["Hf", "4g", 0, 0.2464, 0], ["Hf", "8l", 0, 0.2519, 0.3347], ["Cu", "2b", 0, 0.5, 0.5], ["Zn", "2c", 0.5, 0.5, 0], ["Zn", "4i", 0, 0, 0.1674], ["Zn", "4j", 0.5, 0, 0.3333]], "relaxed_in": "r²SCAN", "starting_structure": "a calculated one from the Alexandria database"}, "ground_state": {"method": "r²SCAN", "program": "our DFT code", "energy_above_hull_meV_per_atom": 34, "magnetic_order": "none"}, "run_times": {"this_property": ["Our DFT code, r²SCAN single point with Bader charges (12 atoms, 432 k-points): 32 s on 16 vCPUs (Intel Xeon)."]}}